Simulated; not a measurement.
{"formula": "MgAg2Zn", "space_group": "I-4m2", "property": "plasma frequency and Fermi velocity", "method": {"name": "r²SCAN", "program": "The DFT code and BoltzTraP2 26.3.1", "known_error": "In our tests on 28 metals, its plasma frequencies missed the measured ones by 13% in the median and were mostly too high, most of all in the magnets Fe and FeSn, at 1.7 and 2.6 times the measured."}, "notes": ["BoltzTraP2 interpolated the bands from 278 irreducible k-points. The sums over the Fermi surface are at 300 K, without spin–orbit coupling. The plasma frequency is Drude's, unscreened. All electrons are taken to have one mean free path λ, which isn't calculated. Correlations that make electrons heavier are left out."], "caution": "The crystal's structure or ground state is in some doubt; see the notes after the results.", "values": {"plasma_frequency_eV": 7.29, "rms_fermi_velocity_1e5_m_per_s": 12.6, "resistivity_times_mean_free_path_1e-16_ohm_m2": 12.2, "lowest_plasma_frequency_eV": 5.79, "highest_plasma_frequency_eV": 7.94, "resistivity_times_mean_free_path_along_best_axis_1e-16_ohm_m2": 10.8, "resistivity_times_mean_free_path_along_worst_axis_1e-16_ohm_m2": 16.4}, "structure": {"cell": {"a": 3.942, "c": 8.56}, "sites": [["Mg", "2a", 0, 0, 0], ["Ag", "2b", 0, 0, 0.5], ["Ag", "2c", 0, 0.5, 0.25], ["Zn", "2d", 0, 0.5, 0.75]], "relaxed_in": "r²SCAN", "starting_structure": "a calculated one from the Alexandria database"}, "ground_state": {"method": "r²SCAN", "program": "dft", "energy_above_hull_meV_per_atom": 15, "magnetic_order": "none"}, "notes_on_the_results": {"notes": ["The plasma frequency is 7.94 eV in the ab plane and 5.79 along c, with a root mean square of 7.29. On their own k-mesh, these sums have 0.21 states per eV and atom at the Fermi level.", "The resistivity times λ is 10.8 × 10⁻¹⁶ Ω m² in the ab plane and 16.4 along c, with a harmonic mean of 12.2.", "The remaining notes are on the crystal's structure and ground state.", "Another structure of this formula, a measured one (COD 1509668) in space group Fm-3m, lies 11 meV per atom below the crystal."]}, "run_times": {"this_property": ["r²SCAN single point with band energies, 3 runs (4 atoms, 800 k-points): from 13 s (bands at 114 k-points) to 21 s (bands at 278 k-points) on 4 vCPUs (AMD EPYC), summing to 49 s.", "BoltzTraP2, band interpolation and Boltzmann transport, 2 runs (4 atoms, 3 bands): 9 s (114 irreducible k-points) and 9 s (278 irreducible k-points) on 4 vCPUs (AMD EPYC).", "Together these used 4.5 vCPU-minutes."]}}